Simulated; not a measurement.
{"formula": "Ba2GeS4", "space_group": "Ama2", "property": "effective masses", "method": {"name": "r²SCAN+rVV10 without spin–orbit coupling or phonons, as the bare bands' conductivity masses, averaged over each edge's carriers at 300 K", "program": "The DFT code and BoltzTraP2 26.3.1", "known_error": "In our tests against HSE06 with spin–orbit coupling, r²SCAN's mean masses were 8% off for the electrons of 12 semiconductors and 13% off for the holes of nine, which were mostly too light."}, "notes": ["A carrier's mass is the harmonic mean over directions.", "The distance to the next band is the least at one k-point, among the states within 0.1 eV of the edge.", "Coordinates of k are in the reciprocal axes of the conventional cell.", "The remaining notes are on the crystal's structure and ground state.", "The gap in r²SCAN+rVV10 is typically 20 to 30% too narrow, by our tests."], "structure": {"cell": {"a": 10.172, "b": 10.58, "c": 7.438}, "sites": [["Ba", "4a", 0, 0, 0], ["Ba", "4b", 0.25, 0.1827, 0.4504], ["Ge", "4b", 0.25, 0.2799, 0.966], ["S", "4b", 0.25, 0.0922, 0.8302], ["S", "4b", 0.25, 0.4219, 0.7437], ["S", "8c", 0.0694, 0.2905, 0.1342]], "relaxed_in": "r²SCAN+rVV10", "starting_structure": "a calculated one from the Open Quantum Materials Database"}, "values": {"electron_mass_mₑ": 0.65, "electron_masses_by_direction_mₑ": {"along c": 0.5, "along a": 0.68, "along b": 0.9}, "electron_density_of_states_mass_mₑ": 0.64, "effective_density_of_conduction_states_at_300_K_per_cm3": 1.3e+19, "conduction_bottom_at": "zone-boundary point k = (0, 1, 0)", "distance_to_the_next_conduction_band_eV": 0.34, "hole_mass_mₑ": 1.6, "hole_masses_by_direction_mₑ": {"along a": 1.1, "along c": 1.5, "along b": 2.6}, "hole_density_of_states_mass_mₑ": 1.6, "effective_density_of_valence_states_at_300_K_per_cm3": 5.3e+19, "valence_top_at": "Γ", "distance_to_the_next_valence_band_eV": 0.01}, "ground_state": {"method": "r²SCAN+rVV10", "program": "dft", "energy_above_hull_meV_per_atom": 50, "magnetic_order": "none"}, "notes_on_the_results": {"notes": ["The remaining notes are on the crystal's structure and ground state.", "The crystal lies 50 meV per atom above another structure of this formula, one built by analogy with a form of Sr₂GeS₄, in space group P2_1/m.", "Another structure of this formula, a measured one (COD 1538526) in space group Pnma, lies 35 meV per atom below the crystal."]}, "run_times": {"this_property": ["r²SCAN+rVV10 single point with band energies, 6 runs (14 atoms, 32 k-points): from 7 s (bands at 32 k-points) to 42 s (bands at 320 k-points) on 16 vCPUs (AMD EPYC), summing to 2.5 min.", "BoltzTraP2, band interpolation and Boltzmann transport (14 atoms, 8 bands, 479 irreducible k-points): 13 s on 4 vCPUs (AMD EPYC).", "Together these used 41 vCPU-minutes."]}}